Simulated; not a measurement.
{"formula": "CeIr2Sn2", "space_group": "P4/nmm", "property": "relaxed structure and formation energy", "method": {"name": "r²SCAN", "program": "our DFT code", "known_error": "On alloys and other crystals with few anions or none in our tests, it missed measured formation enthalpies by 0.05 eV per atom and volumes by 1.5% on average."}, "notes": ["A learned potential took the relaxation's first steps, and DFT finished it. No distortion of lower symmetry was looked for, except any that an order of spins or orbitals brings, so the crystal may be unstable against one.", "The values with spin–orbit coupling rest on a further run, with no atom moved and the spins started along c. All the others leave it out. In our tests on six compounds, our DFT code and VASP differed by 0.01 eV per atom on average in the coupling's effect on the formation energy.", "The hull is built from a list of measured and predicted phases of these elements, in the same method. Most of those were relaxed by a learned potential and then loosely by DFT, which in a few left the potential's cell as it was.", "In our tests the cohesive energies of 22 transition metals missed by 0.4 eV per atom on average, and a compound carries its elements' errors in proportion.", "The states at the Fermi level are averaged over about 0.1 eV.", "A label such as Ir1 counts that element's sites, in the structure's order.", "The formation energy is relative to fcc Ce, fcc Ir and grey Sn.", "r²SCAN leaves the 4f electron of trivalent Ce at the Fermi level, which can make an insulator a metal. A partly filled 4f shell has several states in r²SCAN, and a calculation can end in one that is up to 0.1 eV per atom above the lowest. r²SCAN puts grey tin, the reference for Sn, about 0.1 eV per atom too far below white tin, the metal (against the real difference in Mehl et al., arXiv:2010.07168). So a metal's formation energy can be about 0.1 eV too high for each Sn atom, as our fit to measured intermetallics also finds, with a wide scatter. That changes its energy above the hull only where elemental Sn is a competing phase.", "r²SCAN can give a metal moments that are too large, or that the real one lacks, and can choose the wrong order.", "The moment on Ce is the spin alone, without the orbital moment, which opposes the spin and is usually larger."], "caution": "Some of these results are doubtful; see the notes after them.", "values": {"formation_energy_eV_per_atom": -0.633, "energy_above_hull_meV_per_atom": 29, "cohesive_energy_eV_per_atom": 5.58, "band_gap_eV": 0.0, "states_at_fermi_level_per_eV_per_atom": 0.53, "unenhanced_sommerfeld_coefficient_mJ_per_K2_per_mol_of_atoms": 1.24, "density_g_per_cm3": 11.71, "volume_Å3_per_atom": 21.6, "magnetic_order": "antiferromagnetic", "kind_of_order_is_decided_in_this_method": false, "net_moment_μB_per_formula_unit": 0.0, "formation_energy_with_spin_orbit_eV_per_atom": -0.618, "band_gap_with_spin_orbit_eV": 0.0, "states_at_fermi_level_with_spin_orbit_per_eV_per_atom": 0.58, "dimensions_of_bonding": 3, "is_polar": false, "nearest_neighbours_Å": {"Ir–Sn": 2.57, "Ce–Ir": 3.4}, "neighbours": {"Ce": "8 Ir (4 at 3.40 and 4 at 3.51 Å) and 8 Sn (4 at 3.41 and 4 at 3.52 Å) [1 more Sn at 4.12 Å]", "Ir1": "4 Sn at 2.64 Å, 4 Ir at 3.15 Å and 4 Ce at 3.51 Å", "Ir2": "5 Sn (1 at 2.57 and 4 at 2.66 Å) and 4 Ce at 3.40 Å", "Sn1": "4 Ir at 2.66 Å, 4 Sn at 3.15 Å and 4 Ce at 3.52 Å [distorted cuboctahedron]", "Sn2": "5 Ir (1 at 2.57 and 4 at 2.64 Å) and 4 Ce at 3.41 Å"}, "lowest_mixture_of_other_formulas": [{"formula": "Ce2Ir3Sn5", "space_group": "Cmc2_1", "share_of_atoms": 0.75, "formation_energy_eV_per_atom": -0.69, "structure_is_from": "Alexandria"}, {"formula": "CeIr3", "space_group": "P6_3/mmc", "share_of_atoms": 0.2, "formation_energy_eV_per_atom": -0.659, "structure_is_from": "the Materials Project"}, {"formula": "IrSn", "space_group": "P6_3/mmc", "share_of_atoms": 0.05, "formation_energy_eV_per_atom": -0.253, "structure_is_from": "the Materials Project"}], "energy_above_that_mixture_meV_per_atom": 29}, "measured": ["Measured: volume 20.33 Å³/atom (diffraction)."], "structure": {"origin_choice": 2, "cell": {"a": 4.457, "c": 10.874}, "sites": [["Ce", "2c", 0.25, 0.25, 0.2494], ["Ir", "2a", 0.75, 0.25, 0], ["Ir", "2c", 0.25, 0.25, 0.6335], ["Sn", "2b", 0.75, 0.25, 0.5], ["Sn", "2c", 0.25, 0.25, 0.8701]], "relaxed_in": "r²SCAN", "before_relaxation": {"source": "a calculated one from the Materials Project", "space_group": "P4/nmm", "origin_choice": 2, "cell": {"a": 4.431, "c": 10.998}, "sites": [["Ce", "2c", 0.25, 0.25, 0.2461], ["Ir", "2a", 0.75, 0.25, 0], ["Ir", "2c", 0.25, 0.25, 0.6342], ["Sn", "2b", 0.75, 0.25, 0.5], ["Sn", "2c", 0.25, 0.25, 0.8692]]}}, "notes_on_the_results": {"notes": ["Learned potentials relaxed some other structures of this formula and put them higher, and DFT didn't calculate them. The nearest is in space group I4/mmm, and is estimated to lie about 120 meV per atom higher.", "The relaxed crystal is itself among the listed phases, one from the Materials Project, and the Materials Project or the COD lists a sample in its space group.", "The magnetic order is undecided, since the lowest states are too close to rank with confidence."]}, "run_times": {"relaxation_and_ground_state": ["Our DFT code, r²SCAN single point, 7 runs (10 atoms): from 22 s (196 k-points, light settings) to 2.1 min (196 k-points, spin-polarised, light settings) on 4 vCPUs (AMD EPYC), summing to 9.2 min.", "Our DFT code, r²SCAN single point, 8 runs (spin-polarised): from 71 s (20 atoms, 98 k-points, light settings) to 6.2 min (40 atoms, 96 k-points) on 16 vCPUs (AMD EPYC), summing to 24 min.", "Our DFT code, r²SCAN relaxation (10 atoms, 196 k-points, spin-polarised, 7 steps): 88 s on 16 vCPUs (AMD EPYC).", "Our DFT code, r²SCAN single point with band energies (40 atoms, 96 k-points, bands at 90 k-points, spin-polarised): 14 min on 16 vCPUs (AMD EPYC).", "Our DFT code, r²SCAN single point with density of states (40 atoms, 45 k-points, 360-point k-mesh for the density of states, spin-polarised): 7.4 min on 16 vCPUs (AMD EPYC).", "Our DFT code, r²SCAN+SOC single point with density of states (40 atoms, 45 k-points, 360-point k-mesh for the density of states): 2.8 h on 16 vCPUs (AMD EPYC).", "Together these used 58 vCPU-hours."]}}